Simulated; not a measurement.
{"formula": "La2Ni2Ga", "space_group": "Immm", "property": "electric field gradients and quadrupole couplings", "method": {"name": "r²SCAN", "program": "our DFT code", "known_error": "In our tests on 74 crystals, 83 quadrupole couplings of various elements lay typically 10% from the measured ones, and within 25% four times in five, though small ones can be far off."}, "notes": ["The gradients are for atoms at rest. Vzz is the tensor's principal value of largest size. A coupling is the size of eQVzz/h, for the isotope's tabulated quadrupole moment Q (Stone, IAEA, INDC(NDS)-0833, 2021).", "The gradient at Ni is less sure than the known error says. In our repeats of gradients over 0.3 × 10²¹ V/m² that passed our other checks, our DFT code's and VASP's sizes differed by over a quarter at 17 of 48 sites of Ni and 12 of 44 of Ir, against 4% of all others."], "caution": "Some of these results are doubtful; see the notes after them.", "structure": {"cell": {"a": 4.353, "b": 5.474, "c": 8.588}, "sites": [["La", "4i", 0, 0, 0.2997], ["Ni", "4g", 0, 0.2544, 0], ["Ga", "2b", 0, 0.5, 0.5]], "relaxed_in": "r²SCAN", "starting_structure": "a calculated one from the Alexandria database"}, "values": {"sites": {"La": {"Vzz_1e21_V_per_m2": 8.67, "asymmetry": 0.34, "isotope": "139La", "quadrupole_coupling_size_MHz": 43.2, "highest_NQR_line_MHz": 9.14}, "Ni": {"Vzz_1e21_V_per_m2": 6.46, "asymmetry": 0.05, "isotope": "61Ni", "quadrupole_coupling_size_MHz": 25.3, "highest_NQR_line_MHz": 12.7}, "Ga": {"Vzz_1e21_V_per_m2": 3.09, "asymmetry": 0.87, "Vzz_axis": "along c", "isotope": "69Ga", "quadrupole_coupling_size_MHz": 12.8, "highest_NQR_line_MHz": 7.16}}}, "ground_state": {"method": "r²SCAN", "program": "our DFT code", "energy_above_hull_meV_per_atom": 24, "magnetic_order": "none"}, "notes_on_the_results": {"notes": ["By Löwdin's projections, Ga's p orbital along the axis of Vzz holds 0.80 electrons, and the two across it 0.86 each on average. These counts move charge from anions to cations, so they compare only between sites with like neighbours, and to about 0.03 electron. In our tests an imbalance of under 0.2 electron followed the gradient poorly.", "At La and Ni, a coarser mesh of k-points may change the gradient by up to a quarter, or by 0.04 × 10²¹ V/m² where it is small.", "Where the asymmetry is near 1, Vzz's sign and axis say little.", "The remaining notes are on the crystal's structure and ground state.", "Another structure of this formula, one from Alexandria in space group C2/c, lies 11 meV per atom below the crystal."]}, "run_times": {"this_property": ["Our DFT code, r²SCAN single point with electric field gradients (5 atoms, 4,000 k-points): 19 s on 16 vCPUs (AMD EPYC).", "Our DFT code, r²SCAN single point with electric field gradients (5 atoms, 1,944 k-points): 39 s on 4 vCPUs (AMD EPYC).", "Our DFT code, r²SCAN single point (5 atoms, 864 k-points): 24 s on 4 vCPUs (AMD EPYC).", "Together these used 9.3 vCPU-minutes."]}}